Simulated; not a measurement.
{"formula": "K2USb2S6", "space_group": "C2/m", "property": "Mössbauer parameters", "of": {"nucleus": "121Sb"}, "method": {"name": "r²SCAN+rVV10", "program": "dft", "known_error": "In our tests its isomer shifts missed 16 measured ones by 0.5 mm/s on average, and its quadrupole couplings missed 83 measured ones of various elements, three of them Sb's, by 10% in the median."}, "notes": ["The parameters are for atoms at rest. Velocities are for the γ ray of 37.13 keV. The coupling is eQVzz, for the ground level's tabulated quadrupole moment Q of −543 mb (Stone, IAEA, INDC(NDS)-0833, 2021).", "The hyperfine field rests on the calculated magnetic order, leaves out its orbital and dipolar parts, and isn't given as a value. At Sb in Pd₂MnSb it was 15% too large (Phys. Rev. C 13, OSTI 7362589).", "The isomer shift is against InSb, from the density at the nucleus by a straight line that is fitted to the measured shifts of 16 sites. In our tests that line put InSb itself at +0.47 mm/s, and not at zero. How well it ranks similar crystals hasn't been tested.", "Spin–orbit coupling is left out, which can move the gradients at and beside U and Sb. In our tests it moved some heavy elements' by next to nothing, and Bi's in Bi₂Se₃ by over half.", "The gradients are those of the magnetic state, whose order, uneven filling of the orbitals or slight distortion can give a site a gradient or an asymmetry that the structure's symmetry forbids.", "Where the asymmetry is near 1, the signs and Vzz's axis say little.", "The remaining notes are on the crystal's structure and ground state.", "A partly filled 5f shell has several states in r²SCAN, and a calculation can end in one that is up to 0.1 eV per atom above the lowest, with another gap and another ranking of the magnetic orders.", "The ground state's moments on uranium are the spins alone, without the orbital moments that spin–orbit coupling brings. The real moments on uranium, and their order, may be quite different, or they may vanish.", "r²SCAN puts the filled 5f levels of uranium too high and the empty ones too low, so the real gap may be much wider than r²SCAN's.", "With spin–orbit coupling a gap in r²SCAN+rVV10 is usually too narrow, so it needn't be nearer the real one than the gap without.", "r²SCAN+rVV10 can choose the wrong magnetic order, or give one to a crystal that really has none."], "structure": {"cell": {"a": 6.945, "b": 12.086, "c": 7.749, "beta": 107.96}, "sites": [["K", "4g", 0, 0.1691, 0], ["U", "2c", 0, 0, 0.5], ["Sb", "4h", 0, 0.3305, 0.5], ["S", "4i", 0.2527, 0, 0.2993], ["S", "8j", 0.2304, 0.1675, 0.6992]], "relaxed_in": "r²SCAN+rVV10", "starting_structure": "a calculated one from the Alexandria database"}, "values": {"sites": {"Sb": {"isomer_shift_mm_per_s": -8.74, "quadrupole_coupling_mm_per_s": 1.26, "Vzz_1e21_V_per_m2": -2.87, "asymmetry": 0.84, "Vzz_axis": "at 50° to its shortest bond (to S)", "contact_hyperfine_field_T": null}}}, "ground_state": {"method": "r²SCAN+rVV10", "program": "dft", "energy_above_hull_meV_per_atom": 41, "magnetic_order": "antiferromagnetic"}, "notes_on_the_results": {"notes": ["At Sb the calculation gives a contact hyperfine field of size 4.8 T.", "By Löwdin's projections, Sb's valence shell holds 1.94 s and 2.23 p electrons, of which the p orbital along the axis of Vzz holds 0.76 electrons, and the two across it 0.73 each on average. These counts move charge from anions to cations, so they compare only between sites with like neighbours, and to about 0.03 electron. In our tests an imbalance of under 0.2 electron followed the gradient poorly. In a few test crystals an s electron was worth about −19 mm/s of shift, and a p electron +1."]}, "run_times": {"this_property": ["r²SCAN+rVV10 single point with electric field gradients (22 atoms, 80 k-points, spin-polarised): 82 s on 16 vCPUs (Intel Xeon).", "r²SCAN+rVV10 single point (22 atoms, 80 k-points, spin-polarised): 1.9 min on 16 vCPUs (Intel Xeon).", "Together these used 53 vCPU-minutes."]}}